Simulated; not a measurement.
{"material": "amorphous Ga₀.₈Al₀.₂O₁.₅ on GaAs", "family": "amorphous insulators on silicon, germanium and other cubic channels", "design": {"channel": "GaAs", "host": "Ga", "guest": "Al", "share": 0.2, "nitrogen": 0}, "what": "one periodic stack of amorphous Ga₀.₈Al₀.₂O₁.₅ and GaAs(001), with two interfaces", "formula": "Al12Ga96As40O102", "method": "A stack is periodic, with two abrupt interfaces on GaAs(001), and has no native oxide, interlayer, hydrogen or fixed charge. Both of the channel's faces end in Ga. The insulator has just enough extra anions to take the electrons of the faces' cut bonds. The insulator was melted and quenched between the faces by the learned potential PET-MAD, with every mass set to 25 u, under restraints that keep the channel whole, its back bonds free of anions, the anions apart and the film unpolarised. Then r²SCAN relaxed it for up to about eight steps at one k-point, with the channel's inner planes held, and lined up the two sides by the potentials at their atoms. The insulator's edges are medians over 6 cells of the glass alone, which PET-MAD quenched and r²SCAN relaxed. They are from PBE0 with 1/ε∞ of exact exchange, in one snapshot of PET-MAD's zero-point and 300 K vibrations. The channel's edges are HSE06's at r²SCAN's lattice, with the valence edge raised as spin–orbit coupling raises r²SCAN's. The code is our DFT code, but for the channel's lattice and spin–orbit shift and the glass's ε∞, which are VASP's.", "check_against_measurements": {"summary": "This method failed its check, against internal photoemission from one group on 12 channels and photoemission from seven groups on silicon. Between channels, a change in the insulator's conduction edge over the channel's valence edge was 0.68 eV off (root mean square), where 0.5 was allowed and predicting no change gives 0.70. A change of insulator was 0.69 eV off for electrons, against 0.64, and 0.87 for holes, against 0.92. Without silica, both were about twice as far off as predicting no change. Against internal photoemission, the conduction edges of insulators other than silica lay 0.5 eV too low on silicon, on average, and 0.5 eV too high on germanium. Barriers for holes were 0.7 eV too high on average, and Al₂O₃'s and HfO₂'s on silicon 0.9 to 2.3 eV too high. Nine of the alloy channels weren't compared, SiGe among them. The channel's gap, which the barrier for electrons subtracts, is unchecked, as are the density, the permittivity and the bonds.", "properties": {}}, "caveats": ["The potential feels no long-range field, and it sets where the ions near the interface end up, and so the interface's dipole. Melting eight pairs again in r²SCAN moved their mean barriers by up to 0.7 eV, and the standard errors leave that out.", "A stack has a gap if r²SCAN gives it over 0.3 eV at its one k-point. The others are averaged in, and the mean is unsound if they are the majority.", "By our own rule, a cell is partly crystallised if its cations' strongest Bragg peak is over half a perfect crystal's. Glassy ones have 0.15 to 0.4 of it, and some lie between.", "The hybrid's gaps of these glasses can miss those of real films by about 2 eV either way. Silica's is 9.9 eV against a measured 8.9 (Afanas'ev and Stesmans, 2000)."], "this_stack": {"electron_barrier_ev": 0.054, "hole_barrier_ev": 3.727, "r2scan_gap_at_one_k_point_ev": 1.045}, "mean_of_all_stacks": {"electron_barrier_ev": 0.15, "hole_barrier_ev": 3.63, "percent_with_a_gap": 100.0}, "partly_crystallised": false, "strongest_bragg_peak_of_the_cations": 0.35, "mean_atom_of_the_channel_faces": {"bonds_to_insulator_anions": 2.0, "bonds_to_insulator_cations": 0.125, "bonds_along_the_face": 0.0, "share_with_under_four_bonds": 0.062}, "largest_force_left_ev_angstrom": 0.107, "quench_ps": 14.7, "structure_from_learned_potential": {"lattice_angstrom": [[11.336, 0.0, 0.0], [0.0, 11.336, 0.0], [0.0, 0.0, 31.459]], "sites_fractional": [["Ga", 0.0242, 0.0498, 0.4591], ["Ga", 0.2481, 0.2674, 0.4424], ["Ga", 0.0054, 0.5143, 0.4492], ["Ga", 0.2153, 0.7194, 0.4515], ["Ga", 0.4975, 0.0088, 0.4549], ["Ga", 0.8052, 0.3005, 0.4619], ["Ga", 0.4644, 0.4641, 0.4578], ["Ga", 0.7105, 0.7455, 0.455], ["As", 0.116, 0.3845, 0.4007], ["As", 0.3767, 0.1282, 0.4054], ["As", 0.1205, 0.8849, 0.4121], ["As", 0.3724, 0.6194, 0.4101], ["As", 0.6312, 0.3771, 0.4143], ["As", 0.8815, 0.1426, 0.4102], ["As", 0.6116, 0.8786, 0.407], ["As", 0.8678, 0.6402, 0.4095], ["Ga", 0.9991, 0.2506, 0.359], ["Ga", 0.2501, 0.9974, 0.3626], ["Ga", 0.9984, 0.7567, 0.3634], ["Ga", 0.2524, 0.5037, 0.3602], ["Ga", 0.5095, 0.2526, 0.3633], ["Ga", 0.7512, 0.0044, 0.3638], ["Ga", 0.4943, 0.7467, 0.362], ["Ga", 0.7494, 0.5042, 0.3646], ["As", 0.125, 0.125, 0.3153], ["As", 0.375, 0.375, 0.3153], ["As", 0.125, 0.625, 0.3153], ["As", 0.375, 0.875, 0.3153], ["As", 0.625, 0.125, 0.3153], ["As", 0.875, 0.375, 0.3153], ["As", 0.625, 0.625, 0.3153], ["As", 0.875, 0.875, 0.3153], ["Ga", 0.0, 0.0, 0.2703], ["Ga", 0.25, 0.25, 0.2703], ["Ga", 0.0, 0.5, 0.2703], ["Ga", 0.25, 0.75, 0.2703], ["Ga", 0.5, 0.0, 0.2703], ["Ga", 0.75, 0.25, 0.2703], ["Ga", 0.5, 0.5, 0.2703], ["Ga", 0.75, 0.75, 0.2703], ["As", 0.125, 0.375, 0.2252], ["As", 0.375, 0.125, 0.2252], ["As", 0.125, 0.875, 0.2252], ["As", 0.375, 0.625, 0.2252], ["As", 0.625, 0.375, 0.2252], ["As", 0.875, 0.125, 0.2252], ["As", 0.625, 0.875, 0.2252], ["As", 0.875, 0.625, 0.2252], ["Ga", 0.0, 0.25, 0.1802], ["Ga", 0.25, 0.0, 0.1802], ["Ga", 0.0, 0.75, 0.1802], ["Ga", 0.25, 0.5, 0.1802], ["Ga", 0.5, 0.25, 0.1802], ["Ga", 0.75, 0.0, 0.1802], ["Ga", 0.5, 0.75, 0.1802], ["Ga", 0.75, 0.5, 0.1802], ["As", 0.125, 0.125, 0.1351], ["As", 0.375, 0.375, 0.1351], ["As", 0.125, 0.625, 0.1351], ["As", 0.375, 0.875, 0.1351], ["As", 0.625, 0.125, 0.1351], ["As", 0.875, 0.375, 0.1351], ["As", 0.625, 0.625, 0.1351], ["As", 0.875, 0.875, 0.1351], ["Ga", 0.0056, 0.9929, 0.0907], ["Ga", 0.2492, 0.2479, 0.0913], ["Ga", 0.9994, 0.4996, 0.0901], ["Ga", 0.2499, 0.7482, 0.0902], ["Ga", 0.5039, 0.0028, 0.0891], ["Ga", 0.741, 0.2579, 0.0902], ["Ga", 0.5031, 0.5, 0.0887], ["Ga", 0.7578, 0.7473, 0.0863], ["As", 0.1307, 0.3762, 0.0458], ["As", 0.3737, 0.1303, 0.0457], ["As", 0.1283, 0.87, 0.0424], ["As", 0.38, 0.6298, 0.0462], ["As", 0.6311, 0.3865, 0.0384], ["As", 0.8785, 0.1292, 0.0522], ["As", 0.6355, 0.8866, 0.0412], ["As", 0.8892, 0.6209, 0.0415], ["Ga", 0.9873, 0.2615, 0.0077], ["Ga", 0.2897, 0.9641, 0.0038], ["Ga", 0.0279, 0.7375, 0.991], ["Ga", 0.2537, 0.5059, 0.0019], ["Ga", 0.4693, 0.2867, 0.0016], ["Ga", 0.7472, 0.0428, 0.0017], ["Ga", 0.4987, 0.763, 0.0006], ["Ga", 0.7911, 0.4878, 0.9902], ["O", 0.9096, 0.4216, 0.4853], ["O", 0.1973, 0.3216, 0.7364], ["O", 0.0798, 0.5707, 0.7353], ["O", 0.9447, 0.8121, 0.7381], ["O", 0.4296, 0.6949, 0.6334], ["O", 0.0006, 0.0555, 0.5922], ["Ga", 0.0756, 0.2557, 0.7056], ["Ga", 0.7671, 0.0262, 0.5096], ["Ga", 0.8262, 0.2306, 0.7336], ["O", 0.4315, 0.9481, 0.8121], ["O", 0.3659, 0.1851, 0.7759], ["Al", 0.8712, 0.2482, 0.9311], ["O", 0.2532, 0.7698, 0.5058], ["O", 0.2148, 0.1385, 0.6386], ["O", 0.2549, 0.5932, 0.5637], ["O", 0.1258, 0.8027, 0.9347], ["O", 0.1243, 0.8092, 0.5849], ["Ga", 0.7027, 0.6855, 0.7376], ["Ga", 0.3633, 0.2355, 0.8347], ["O", 0.4567, 0.6356, 0.8146], ["O", 0.0917, 0.0362, 0.8893], ["Ga", 0.3777, 0.1609, 0.6393], ["O", 0.2222, 0.2568, 0.9292], ["O", 0.0449, 0.5228, 0.5609], ["O", 0.6044, 0.0718, 0.4932], ["Ga", 0.051, 0.0231, 0.8326], ["O", 0.3935, 0.8658, 0.9793], ["Ga", 0.3389, 0.1514, 0.9317], ["O", 0.9936, 0.1666, 0.959], ["O", 0.4254, 0.7871, 0.7266], ["Ga", 0.4379, 0.9585, 0.873], ["O", 0.2194, 0.7751, 0.78], ["O", 0.3584, 0.2026, 0.5351], ["O", 0.0441, 0.4301, 0.8145], ["Ga", 0.3371, 0.5455, 0.8433], ["O", 0.7974, 0.7916, 0.8773], ["Ga", 0.1518, 0.4509, 0.7664], ["O", 0.5357, 0.825, 0.8815], ["O", 0.1889, 0.591, 0.8663], ["Ga", 0.5773, 0.6197, 0.6289], ["Al", 0.6962, 0.8522, 0.6616], ["Ga", 0.1227, 0.6731, 0.5361], ["Ga", 0.925, 0.9429, 0.7043], ["O", 0.564, 0.364, 0.9186], ["O", 0.7419, 0.4126, 0.5479], ["O", 0.7766, 0.5361, 0.9338], ["O", 0.8934, 0.7547, 0.9608], ["Ga", 0.4356, 0.3446, 0.5478], ["O", 0.3901, 0.8369, 0.5702], ["Ga", 0.4096, 0.6111, 0.756], ["Ga", 0.2067, 0.16, 0.7707], ["Ga", 0.5305, 0.6776, 0.9074], ["O", 0.3673, 0.3837, 0.8613], ["O", 0.5618, 0.0615, 0.7406], ["Al", 0.0324, 0.9254, 0.5537], ["Al", 0.2982, 0.9001, 0.5296], ["O", 0.5496, 0.6206, 0.5716], ["O", 0.5599, 0.2413, 0.5636], ["O", 0.1835, 0.0085, 0.8004], ["O", 0.6932, 0.9806, 0.8182], ["Ga", 0.187, 0.4467, 0.5848], ["O", 0.485, 0.1787, 0.9559], ["O", 0.7352, 0.6962, 0.7955], ["O", 0.551, 0.4843, 0.6596], ["O", 0.6636, 0.4286, 0.8261], ["O", 0.8094, 0.2106, 0.6067], ["O", 0.3673, 0.1117, 0.8761], ["Ga", 0.6876, 0.441, 0.8902], ["O", 0.0613, 0.9355, 0.6704], ["Ga", 0.0772, 0.185, 0.61], ["O", 0.756, 0.854, 0.4981], ["O", 0.3551, 0.3976, 0.5973], ["O", 0.9925, 0.6908, 0.8091], ["Ga", 0.3736, 0.444, 0.6582], ["Al", 0.4253, 0.9094, 0.6183], ["O", 0.3696, 0.407, 0.9744], ["Ga", 0.2106, 0.0121, 0.6782], ["O", 0.7937, 0.2003, 0.5076], ["O", 0.0022, 0.2665, 0.6538], ["Ga", 0.4139, 0.4239, 0.9171], ["O", 0.1759, 0.7211, 0.6784], ["O", 0.1423, 0.1686, 0.4757], ["O", 0.4359, 0.0572, 0.5989], ["O", 0.7481, 0.2104, 0.7849], ["O", 0.3511, 0.5655, 0.702], ["O", 0.9625, 0.3073, 0.7415], ["O", 0.7488, 0.1352, 0.9542], ["O", 0.1893, 0.4642, 0.6463], ["Ga", 0.4949, 0.0984, 0.5406], ["O", 0.9955, 0.2748, 0.8896], ["Ga", 0.4586, 0.2012, 0.7262], ["Al", 0.1879, 0.9248, 0.9106], ["Al", 0.628, 0.3015, 0.7973], ["O", 0.1371, 0.2807, 0.5676], ["O", 0.9758, 0.6646, 0.6539], ["Al", 0.8444, 0.6765, 0.9171], ["O", 0.9764, 0.6141, 0.8944], ["O", 0.6267, 0.6256, 0.4781], ["O", 0.8129, 0.9532, 0.6579], ["O", 0.8031, 0.625, 0.5435], ["O", 0.8768, 0.3511, 0.976], ["O", 0.2466, 0.0225, 0.9498], ["Ga", 0.6161, 0.5866, 0.8156], ["Ga", 0.8446, 0.3263, 0.6438], ["O", 0.2839, 0.8803, 0.8691], ["O", 0.6418, 0.5982, 0.8748], ["O", 0.7155, 0.7063, 0.6395], ["O", 0.4055, 0.9845, 0.5042], ["Ga", 0.8285, 0.0626, 0.796], ["O", 0.7152, 0.043, 0.5655], ["Ga", 0.678, 0.906, 0.8723], ["O", 0.1839, 0.2371, 0.8242], ["O", 0.6727, 0.8303, 0.7165], ["Al", 0.2808, 0.8888, 0.8098], ["O", 0.7685, 0.5658, 0.7046], ["O", 0.9455, 0.0091, 0.5084], ["Ga", 0.3908, 0.6729, 0.5735], ["O", 0.562, 0.3289, 0.746], ["O", 0.5913, 0.0357, 0.8942], ["Ga", 0.3364, 0.7329, 0.6806], ["O", 0.9197, 0.9331, 0.819], ["O", 0.135, 0.1042, 0.7215], ["Ga", 0.6479, 0.5492, 0.5289], ["Ga", 0.5525, 0.0531, 0.7988], ["Al", 0.0956, 0.179, 0.917], ["O", 0.962, 0.153, 0.8173], ["O", 0.1397, 0.5959, 0.9721], ["Ga", 0.203, 0.1628, 0.53], ["Al", 0.8338, 0.6031, 0.6539], ["Ga", 0.0762, 0.732, 0.7574], ["O", 0.5087, 0.4571, 0.5153], ["O", 0.8902, 0.8724, 0.5812], ["O", 0.4148, 0.2871, 0.6747], ["O", 0.5804, 0.5707, 0.7501], ["O", 0.307, 0.8921, 0.6548], ["O", 0.1193, 0.6023, 0.4772], ["Ga", 0.1336, 0.6501, 0.9167], ["O", 0.7549, 0.2847, 0.8954], ["O", 0.747, 0.3149, 0.692], ["Ga", 0.0387, 0.57, 0.8427], ["O", 0.0099, 0.7843, 0.5183], ["O", 0.863, 0.0653, 0.7368], ["O", 0.338, 0.3683, 0.4734], ["Ga", 0.6217, 0.1898, 0.917], ["O", 0.2889, 0.5166, 0.7869], ["Ga", 0.8915, 0.4845, 0.5443], ["Ga", 0.6389, 0.4432, 0.7083], ["Ga", 0.0749, 0.797, 0.6384], ["Ga", 0.5007, 0.9296, 0.7105], ["Ga", 0.7215, 0.2465, 0.5582], ["Ga", 0.8396, 0.0256, 0.6026], ["Ga", 0.8604, 0.781, 0.8192], ["Al", 0.0351, 0.2831, 0.8347], ["O", 0.3852, 0.0688, 0.6933], ["O", 0.1802, 0.0002, 0.5404], ["O", 0.5524, 0.9057, 0.6523], ["O", 0.3971, 0.5823, 0.902], ["O", 0.5804, 0.682, 0.9615], ["O", 0.5379, 0.2021, 0.826], ["Ga", 0.1063, 0.5745, 0.6768], ["O", 0.846, 0.4751, 0.6248], ["Ga", 0.8546, 0.7759, 0.5359]]}, "structure_after_r2scan": {"lattice_angstrom": [[11.336, 0.0, 0.0], [0.0, 11.336, 0.0], [0.0, 0.0, 31.459]], "sites_fractional": [["Ga", 0.0253, 0.0444, 0.4567], ["Ga", 0.2529, 0.2648, 0.4427], ["Ga", 0.0064, 0.5092, 0.4462], ["Ga", 0.2148, 0.7163, 0.4489], ["Ga", 0.4982, 0.0015, 0.4521], ["Ga", 0.805, 0.2942, 0.4589], ["Ga", 0.4695, 0.4664, 0.4556], ["Ga", 0.7108, 0.7397, 0.4518], ["As", 0.1203, 0.3801, 0.4001], ["As", 0.3783, 0.1258, 0.4048], ["As", 0.1212, 0.8826, 0.4107], ["As", 0.3729, 0.6187, 0.409], ["As", 0.6323, 0.3748, 0.4129], ["As", 0.8823, 0.139, 0.4084], ["As", 0.6119, 0.8743, 0.4045], ["As", 0.8685, 0.637, 0.408], ["Ga", 0.0, 0.2503, 0.3583], ["Ga", 0.25, 0.9975, 0.362], ["Ga", 0.9985, 0.7556, 0.3626], ["Ga", 0.2528, 0.5032, 0.3596], ["Ga", 0.5092, 0.2522, 0.3627], ["Ga", 0.7509, 0.0031, 0.363], ["Ga", 0.4925, 0.7444, 0.3606], ["Ga", 0.749, 0.5024, 0.3636], ["As", 0.125, 0.125, 0.3153], ["As", 0.375, 0.375, 0.3153], ["As", 0.125, 0.625, 0.3153], ["As", 0.375, 0.875, 0.3153], ["As", 0.625, 0.125, 0.3153], ["As", 0.875, 0.375, 0.3153], ["As", 0.625, 0.625, 0.3153], ["As", 0.875, 0.875, 0.3153], ["Ga", 0.0, 0.0, 0.2703], ["Ga", 0.25, 0.25, 0.2703], ["Ga", 0.0, 0.5, 0.2703], ["Ga", 0.25, 0.75, 0.2703], ["Ga", 0.5, 0.0, 0.2703], ["Ga", 0.75, 0.25, 0.2703], ["Ga", 0.5, 0.5, 0.2703], ["Ga", 0.75, 0.75, 0.2703], ["As", 0.125, 0.375, 0.2252], ["As", 0.375, 0.125, 0.2252], ["As", 0.125, 0.875, 0.2252], ["As", 0.375, 0.625, 0.2252], ["As", 0.625, 0.375, 0.2252], ["As", 0.875, 0.125, 0.2252], ["As", 0.625, 0.875, 0.2252], ["As", 0.875, 0.625, 0.2252], ["Ga", 0.0, 0.25, 0.1802], ["Ga", 0.25, 0.0, 0.1802], ["Ga", 0.0, 0.75, 0.1802], ["Ga", 0.25, 0.5, 0.1802], ["Ga", 0.5, 0.25, 0.1802], ["Ga", 0.75, 0.0, 0.1802], ["Ga", 0.5, 0.75, 0.1802], ["Ga", 0.75, 0.5, 0.1802], ["As", 0.125, 0.125, 0.1351], ["As", 0.375, 0.375, 0.1351], ["As", 0.125, 0.625, 0.1351], ["As", 0.375, 0.875, 0.1351], ["As", 0.625, 0.125, 0.1351], ["As", 0.875, 0.375, 0.1351], ["As", 0.625, 0.625, 0.1351], ["As", 0.875, 0.875, 0.1351], ["Ga", 0.0074, 0.9905, 0.0906], ["Ga", 0.2502, 0.2459, 0.091], ["Ga", 0.0002, 0.498, 0.09], ["Ga", 0.2503, 0.7468, 0.0895], ["Ga", 0.5041, 0.0013, 0.0889], ["Ga", 0.7417, 0.256, 0.0901], ["Ga", 0.503, 0.4991, 0.0882], ["Ga", 0.7569, 0.7466, 0.0868], ["As", 0.1286, 0.3714, 0.0452], ["As", 0.3689, 0.1219, 0.0445], ["As", 0.1247, 0.8641, 0.0409], ["As", 0.3789, 0.6265, 0.0444], ["As", 0.6277, 0.3798, 0.0372], ["As", 0.8777, 0.1253, 0.0519], ["As", 0.6339, 0.8824, 0.0402], ["As", 0.8832, 0.6143, 0.0411], ["Ga", 0.9853, 0.2562, 0.0067], ["Ga", 0.2856, 0.9555, 0.0016], ["Ga", 0.0211, 0.725, 0.9915], ["Ga", 0.2511, 0.4995, 0.0013], ["Ga", 0.4647, 0.2764, 0.0009], ["Ga", 0.7487, 0.0363, 0.0014], ["Ga", 0.4967, 0.7608, 0.9985], ["Ga", 0.7856, 0.4779, 0.9894], ["O", 0.91, 0.4155, 0.4817], ["O", 0.1881, 0.3097, 0.7338], ["O", 0.078, 0.5591, 0.7331], ["O", 0.9434, 0.799, 0.7337], ["O", 0.4207, 0.6687, 0.6321], ["O", 0.9978, 0.049, 0.589], ["Ga", 0.0686, 0.2425, 0.7029], ["Ga", 0.7671, 0.0209, 0.5065], ["Ga", 0.8187, 0.2165, 0.7312], ["O", 0.4261, 0.9385, 0.8095], ["O", 0.3591, 0.1758, 0.7728], ["Al", 0.8671, 0.2385, 0.9305], ["O", 0.2553, 0.7633, 0.5034], ["O", 0.2102, 0.1306, 0.6347], ["O", 0.2568, 0.5845, 0.5594], ["O", 0.1218, 0.7918, 0.9317], ["O", 0.1229, 0.7992, 0.5817], ["Ga", 0.6952, 0.675, 0.7362], ["Ga", 0.3579, 0.2233, 0.8327], ["O", 0.4487, 0.6137, 0.8125], ["O", 0.0868, 0.0244, 0.8869], ["Ga", 0.3716, 0.162, 0.6357], ["O", 0.2175, 0.2462, 0.9258], ["O", 0.0456, 0.5148, 0.5574], ["O", 0.6058, 0.0675, 0.4892], ["Ga", 0.0466, 0.0086, 0.8303], ["O", 0.3896, 0.8599, 0.9755], ["Ga", 0.3347, 0.1414, 0.9301], ["O", 0.9894, 0.1571, 0.9585], ["O", 0.417, 0.7972, 0.7229], ["Ga", 0.4317, 0.9476, 0.8706], ["O", 0.2116, 0.7597, 0.7794], ["O", 0.3572, 0.1939, 0.5291], ["O", 0.0346, 0.4152, 0.8131], ["Ga", 0.3285, 0.5296, 0.8433], ["O", 0.7898, 0.7803, 0.8759], ["Ga", 0.1397, 0.4349, 0.7651], ["O", 0.5289, 0.8134, 0.8775], ["O", 0.1808, 0.5787, 0.8648], ["Ga", 0.576, 0.6094, 0.6268], ["Al", 0.6922, 0.8423, 0.6594], ["Ga", 0.1238, 0.6675, 0.5331], ["Ga", 0.9217, 0.931, 0.7012], ["O", 0.5592, 0.3518, 0.916], ["O", 0.7438, 0.4084, 0.5448], ["O", 0.77, 0.5264, 0.9325], ["O", 0.8916, 0.7465, 0.9585], ["Ga", 0.4311, 0.3385, 0.541], ["O", 0.3911, 0.8298, 0.5691], ["Ga", 0.4017, 0.5746, 0.7562], ["Ga", 0.2008, 0.147, 0.7682], ["Ga", 0.5242, 0.6681, 0.9057], ["O", 0.3625, 0.3698, 0.8603], ["O", 0.5576, 0.0564, 0.7378], ["Al", 0.032, 0.9183, 0.5506], ["Al", 0.3006, 0.8923, 0.5277], ["O", 0.5517, 0.6189, 0.5693], ["O", 0.5592, 0.2376, 0.5572], ["O", 0.1778, 0.9946, 0.7969], ["O", 0.6882, 0.9679, 0.8156], ["Ga", 0.1879, 0.44, 0.5813], ["O", 0.4803, 0.1693, 0.9542], ["O", 0.727, 0.6852, 0.794], ["O", 0.5492, 0.4737, 0.6573], ["O", 0.6608, 0.4166, 0.8237], ["O", 0.8053, 0.2036, 0.6033], ["O", 0.3635, 0.1007, 0.8741], ["Ga", 0.6836, 0.4299, 0.8893], ["O", 0.0565, 0.9252, 0.6662], ["Ga", 0.0728, 0.1795, 0.6067], ["O", 0.7572, 0.8496, 0.4941], ["O", 0.3539, 0.3858, 0.5929], ["O", 0.9813, 0.6735, 0.8064], ["Ga", 0.3715, 0.441, 0.6546], ["Al", 0.4227, 0.9122, 0.6152], ["O", 0.3656, 0.3972, 0.9734], ["Ga", 0.2048, 0.0033, 0.6735], ["O", 0.7939, 0.1946, 0.5049], ["O", 0.9985, 0.2596, 0.6506], ["Ga", 0.4091, 0.4112, 0.9164], ["O", 0.1765, 0.7118, 0.6749], ["O", 0.1427, 0.1632, 0.4732], ["O", 0.4336, 0.0582, 0.5957], ["O", 0.7424, 0.1966, 0.7824], ["O", 0.348, 0.5571, 0.7014], ["O", 0.9539, 0.2957, 0.7376], ["O", 0.7455, 0.1281, 0.9534], ["O", 0.1927, 0.4598, 0.6428], ["Ga", 0.4961, 0.0932, 0.5369], ["O", 0.99, 0.2581, 0.8879], ["Ga", 0.4518, 0.196, 0.7237], ["Al", 0.1835, 0.9139, 0.9087], ["Al", 0.6236, 0.2894, 0.7955], ["O", 0.1362, 0.2736, 0.5645], ["O", 0.9755, 0.652, 0.6512], ["Al", 0.8378, 0.6662, 0.9165], ["O", 0.9684, 0.6038, 0.8923], ["O", 0.6251, 0.6204, 0.4748], ["O", 0.8093, 0.9431, 0.6547], ["O", 0.8058, 0.6192, 0.5378], ["O", 0.8759, 0.3449, 0.9742], ["O", 0.2392, 0.0145, 0.9475], ["Ga", 0.6106, 0.5734, 0.8143], ["Ga", 0.8394, 0.3171, 0.6416], ["O", 0.2783, 0.8706, 0.8665], ["O", 0.6338, 0.5856, 0.873], ["O", 0.7137, 0.6966, 0.6375], ["O", 0.409, 0.9745, 0.5019], ["Ga", 0.8243, 0.0488, 0.7936], ["O", 0.7132, 0.0321, 0.5622], ["Ga", 0.6711, 0.8955, 0.8706], ["O", 0.179, 0.2247, 0.8214], ["O", 0.6706, 0.8183, 0.7138], ["Al", 0.2765, 0.8756, 0.8075], ["O", 0.7638, 0.5559, 0.7032], ["O", 0.9457, 0.003, 0.5056], ["Ga", 0.3904, 0.6655, 0.572], ["O", 0.5569, 0.3202, 0.7442], ["O", 0.5889, 0.0265, 0.8918], ["Ga", 0.3363, 0.7273, 0.6792], ["O", 0.9156, 0.9177, 0.816], ["O", 0.132, 0.0924, 0.7178], ["Ga", 0.6491, 0.5464, 0.5265], ["Ga", 0.5482, 0.0412, 0.7959], ["Al", 0.091, 0.1647, 0.9166], ["O", 0.9591, 0.1388, 0.8139], ["O", 0.134, 0.5862, 0.971], ["Ga", 0.2016, 0.1538, 0.5277], ["Al", 0.8317, 0.5937, 0.653], ["Ga", 0.0693, 0.719, 0.7564], ["O", 0.5133, 0.4538, 0.5129], ["O", 0.8906, 0.8641, 0.5776], ["O", 0.4063, 0.2847, 0.6726], ["O", 0.5746, 0.5578, 0.7479], ["O", 0.3033, 0.8868, 0.6501], ["O", 0.1202, 0.5979, 0.4738], ["Ga", 0.1253, 0.639, 0.9158], ["O", 0.7519, 0.2748, 0.8939], ["O", 0.7407, 0.3025, 0.6895], ["Ga", 0.0312, 0.5562, 0.8415], ["O", 0.0116, 0.7792, 0.5144], ["O", 0.8581, 0.052, 0.734], ["O", 0.3435, 0.3686, 0.4729], ["Ga", 0.6182, 0.1794, 0.9166], ["O", 0.28, 0.4918, 0.7868], ["Ga", 0.8931, 0.4786, 0.5395], ["Ga", 0.6357, 0.4321, 0.7063], ["Ga", 0.0733, 0.7853, 0.6354], ["Ga", 0.4931, 0.9313, 0.7063], ["Ga", 0.7207, 0.2444, 0.5548], ["Ga", 0.8368, 0.0152, 0.5994], ["Ga", 0.8529, 0.767, 0.819], ["Al", 0.0305, 0.2677, 0.8337], ["O", 0.3846, 0.0659, 0.6885], ["O", 0.1811, 0.9915, 0.5379], ["O", 0.5489, 0.8968, 0.6487], ["O", 0.3924, 0.5696, 0.9004], ["O", 0.5787, 0.6812, 0.9586], ["O", 0.5315, 0.1901, 0.8228], ["Ga", 0.1077, 0.5655, 0.675], ["O", 0.8393, 0.4663, 0.6238], ["Ga", 0.8558, 0.7708, 0.5316]]}, "definitions": "The barrier for holes is the channel's valence edge less the insulator's, and that for electrons is the insulator's conduction edge less the channel's. By our own rule, the glass's valence edge passes over one filled level for every 20 anions, which in oxides usually puts it 0.2 to 0.7 eV under the highest, and with nitrogen can put it further. Its conduction edge passes over up to as many empty levels that are spread over fewer than ten atoms.", "run_times": ["r²SCAN and HSE06 on the channel's crystal in our DFT code (8 atoms): 46 s on 16 vCPUs (Intel Xeon).", "melt, quench and vibrations of the glass with PET-MAD, 6 runs (125 atoms): 2,249 to 2,821 s each on 4 vCPUs (AMD EPYC).", "r²SCAN relaxation of the glass in our DFT code, 6 runs (125 atoms): 115 to 425 s each on 16 vCPUs (AMD EPYC, Intel Xeon).", "levels of the glass in our DFT code, once with HSE06 and twice with dielectric-dependent PBE0, 6 runs (125 atoms): 427 to 849 s each on 16 vCPUs (AMD EPYC, Intel Xeon).", "melt and quench of the insulator on the channel with PET-MAD, 10 runs (250 atoms): 1,284 to 1,690 s each on 16 vCPUs (AMD EPYC).", "r²SCAN relaxation of the stack in our DFT code, 10 runs (250 atoms): 217 to 850 s each on 16 vCPUs (AMD EPYC, Intel Xeon)."]}